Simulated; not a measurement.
{"formula": "LaMg14Al", "space_group": "Amm2", "property": "Bader charges", "method": {"name": "r²SCAN, with Bader's analysis of the density", "program": "our DFT code", "known_error": "In our tests on over 100 crystals, our DFT code's and VASP's mean charges of an element differed by 0.01 e in the median, and by about 0.3 e at most, in perchlorates, where our DFT code's match a calculation with all the electrons."}, "notes": ["Sites are numbered by element in the order of the structure's list, and are given only where an element's atoms differ by 0.05 e or more.", "A Bader charge is not an oxidation state: in a salt it's usually smaller, and in an alloy it also counts how the atoms share the space.", "Our own script averages the atoms' charges, and gives any maximum of the density on a bond between two like atoms of a non-metal or metalloid to those atoms.", "Electrons between the atoms, as in an electride, count as an atom's unless the density has a maximum there."], "caution": "The crystal's structure or ground state is in some doubt; see the notes after the results.", "values": {"mean_charges_e": {"La": -0.12, "Mg": 0.21, "Al": -2.84}, "charges_of_unlike_sites_e": {"Mg1": -0.28, "Mg2": -0.03, "Mg3": 0.8, "Mg4": -0.13, "Mg5": 0.5, "Mg6": -0.15, "Mg7": 0.3}, "mean_basin_volumes_Å3": {"La": 35.3, "Mg": 21.0, "Al": 48.1}}, "structure": {"cell": {"a": 10.283, "b": 6.374, "c": 11.501}, "sites": [["La", "2a", 0, 0, 0], ["Mg", "2b", 0.5, 0, 0.0117], ["Mg", "2b", 0.5, 0, 0.5098], ["Mg", "4c", 0.2308, 0, 0.3553], ["Mg", "4c", 0.2618, 0, 0.8437], ["Mg", "4d", 0, 0.2434, 0.7492], ["Mg", "4e", 0.5, 0.243, 0.2624], ["Mg", "8f", 0.2556, 0.249, 0.5999], ["Al", "2a", 0, 0, 0.5257]], "relaxed_in": "r²SCAN", "starting_structure": "a calculated one from the Alexandria database"}, "ground_state": {"method": "r²SCAN", "program": "our DFT code", "energy_above_hull_meV_per_atom": 81, "magnetic_order": "none"}, "notes_on_the_results": {"notes": ["The remaining notes are on the crystal's structure and ground state.", "Learned potentials relaxed some other structures of this formula and put them higher, and DFT didn't calculate them, so one may still be lower."]}, "run_times": {"this_property": ["Our DFT code, r²SCAN single point with Bader charges (16 atoms, 648 k-points): 40 s on 16 vCPUs (AMD EPYC)."]}}